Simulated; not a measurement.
{"series": "Zn through openings in monolayer 1H-WSe₂", "what_changes": "the opening", "about": "These values are gathered from the members' own records, and the series may have further members that aren't given here. A pair of members is compared in the methods that have both. The methods disagree on it if two put it in opposite orders, each by more than any stated margin, and it's otherwise too close to tell if one is within that margin. Signs are counted likewise. A percentage is null where the mean size is within the margin. Agreement between methods doesn't show that they're right.", "quantities": [{"quantity": "the barrier for one neutral atom to pass through, from where it lands on the upper face (0 where it falls into the opening; a low one can hide a deep trap, as it leaves out the energy to get away), in eV", "methods_and_checks": ["Plane-wave PAW DFT in our DFT code, on a neutral, free-standing sheet. r²SCAN+rVV10 (in TaS₂ and NbS₂, rev-vdW-DF2) relaxed the minima and paths, which the learned potential PET-MAD-S 1.6 proposed, and the other functionals are single points at its structures. The barriers are unchecked, as we found no measured one for a metal's passage through a known opening. Against related measurements, mostly on supported sheets or bulk crystals, r²SCAN+rVV10 missed two of our marks. Taking a top under the free atom's energy plus 0.3 eV as passable, it gave 4 of 5 reported outcomes (3 of them inferred with DFT's help), but not the only one that was blocked, Au at bilayer silica. For K on graphene it gave a binding 46% (0.46 eV) stronger, and a height just over 7% lower, than those on graphite, against marks of 25% and 7%. It met our marks on 6 bond lengths in graphene's holes (1.2% off on average; 4 are EXAFS fits of N-doped carbon powders) and on adatoms' sites and magnetism (5 of 6 right, but not Co's site). The search can miss a lower path or minimum. A second one, with other random starts and twice the effort, moved 5 of 58 random cases' barriers by over 0.1 eV: one down by 0.4 eV (53%), and four up by 8 to 14%. Another learned potential led DFT to a barrier over 0.1 eV lower in 2 of 27 (by 4 to 5%), and to such a deeper minimum in 1 of 28 (by 7% of its binding). Cells about twice as large moved 10 barriers by 0.05 eV on average (1.5% of their mean, but 45% of the smallest), and their binding energies by up to 7%, though the cases that depend most on the k-mesh weren't among them. In 4 cases VASP, on the same structures, differed by up to 0.02 eV in the barrier (at most 8%) and up to 0.13 eV in the binding energy (29% of that one)."], "members": [{"member": "O in place of one Se of the upper face", "r²SCAN+rVV10": 4.09, "HSE06+rVV10": 4.12, "rev-vdW-DF2": 4.56, "RPBE": 4.79}, {"member": "no defect", "r²SCAN+rVV10": 4.05, "HSE06+rVV10": 4.29, "rev-vdW-DF2": 4.42, "RPBE": 4.67}, {"member": "one Se vacancy in the upper face", "note": "A trap lies on the path, out of which the atom has to climb about 4.0 eV in r²SCAN+rVV10, more than the barrier from above.", "r²SCAN+rVV10": 3.49, "HSE06+rVV10": 3.61, "rev-vdW-DF2": 4.01, "RPBE": 4.38}, {"member": "one W vacancy", "note": "From above the atom relaxes as far as it does from below, so no barrier was found on the way in. What holds it back is the depth of its minimum. In r²SCAN+rVV10 the opening holds the atom 3.0 eV more tightly than the perfect sheet does, so getting away costs more than passing.", "r²SCAN+rVV10": 0.0}, {"member": "two Se vacancies, one in each face and as close as they can be", "note": "In r²SCAN+rVV10 the cell's moment is 2 μB at the upper landing and 0 at the top, so the barrier assumes that the spin changes freely on the way.", "r²SCAN+rVV10": 1.89, "HSE06+rVV10": 1.88, "rev-vdW-DF2": 1.9, "RPBE": 2.11}, {"member": "two neighbouring Se vacancies in the upper face", "r²SCAN+rVV10": 2.89, "HSE06+rVV10": 3.16, "rev-vdW-DF2": 2.96, "RPBE": 2.9}, {"member": "a vacancy of one W and three of its Se neighbours (cut from the upper face)", "note": "In r²SCAN+rVV10 the opening holds the atom 1.6 eV more tightly than the perfect sheet does, so getting away costs more than passing.", "r²SCAN+rVV10": 0.34, "HSE06+rVV10": 0.32, "rev-vdW-DF2": 0.36, "RPBE": 0.32}, {"member": "two neighbouring empty Se columns", "r²SCAN+rVV10": 1.06, "HSE06+rVV10": 1.0, "rev-vdW-DF2": 1.13, "RPBE": 1.27}, {"member": "a vacancy of one W and all its six Se neighbours", "note": "From above the atom relaxes as far as it does from below, so no barrier was found on the way in. What holds it back is the depth of its minimum. In r²SCAN+rVV10 the opening holds the atom 3.3 eV more tightly than the perfect sheet does, so getting away costs more than passing. ", "r²SCAN+rVV10": 0.0}], "agreement": {"margin": 0.1, "all methods": {"on_each_member's_sign": {"agree": 7, "disagree": 0}, "on_each_pair's_order": {"agree": 20, "disagree": 1}}, "HSE06+rVV10 against r²SCAN+rVV10": {"on_each_member's_sign": {"agree": 7, "disagree": 0}, "on_each_pair's_order": {"agree": 20, "disagree": 0, "too_close_to_tell": 1}, "mean_difference": 0.0814, "mean_absolute_difference_as_percent_of_the_mean_size": 4.2, "mean_absolute_difference_in_changes_between_members_as_percent_of_their_mean_size": 8.7}, "rev-vdW-DF2 against r²SCAN+rVV10": {"on_each_member's_sign": {"agree": 7, "disagree": 0}, "on_each_pair's_order": {"agree": 20, "disagree": 0, "too_close_to_tell": 1}, "mean_difference": 0.219, "mean_absolute_difference_as_percent_of_the_mean_size": 8.6, "mean_absolute_difference_in_changes_between_members_as_percent_of_their_mean_size": 14.5}, "RPBE against r²SCAN+rVV10": {"on_each_member's_sign": {"agree": 7, "disagree": 0}, "on_each_pair's_order": {"agree": 20, "disagree": 0, "too_close_to_tell": 1}, "mean_difference": 0.376, "mean_absolute_difference_as_percent_of_the_mean_size": 15.0, "mean_absolute_difference_in_changes_between_members_as_percent_of_their_mean_size": 24.0}}}, {"quantity": "the atom's binding energy in the deepest minimum that was found at the opening with the sheet's atoms in their places, from the free atom (positive where it binds), in eV", "methods_and_checks": ["Plane-wave PAW DFT in our DFT code, on a neutral, free-standing sheet. r²SCAN+rVV10 (in TaS₂ and NbS₂, rev-vdW-DF2) relaxed the minima and paths, which the learned potential PET-MAD-S 1.6 proposed, and the other functionals are single points at its structures. The barriers are unchecked, as we found no measured one for a metal's passage through a known opening. Against related measurements, mostly on supported sheets or bulk crystals, r²SCAN+rVV10 missed two of our marks. Taking a top under the free atom's energy plus 0.3 eV as passable, it gave 4 of 5 reported outcomes (3 of them inferred with DFT's help), but not the only one that was blocked, Au at bilayer silica. For K on graphene it gave a binding 46% (0.46 eV) stronger, and a height just over 7% lower, than those on graphite, against marks of 25% and 7%. It met our marks on 6 bond lengths in graphene's holes (1.2% off on average; 4 are EXAFS fits of N-doped carbon powders) and on adatoms' sites and magnetism (5 of 6 right, but not Co's site). The search can miss a lower path or minimum. A second one, with other random starts and twice the effort, moved 5 of 58 random cases' barriers by over 0.1 eV: one down by 0.4 eV (53%), and four up by 8 to 14%. Another learned potential led DFT to a barrier over 0.1 eV lower in 2 of 27 (by 4 to 5%), and to such a deeper minimum in 1 of 28 (by 7% of its binding). Cells about twice as large moved 10 barriers by 0.05 eV on average (1.5% of their mean, but 45% of the smallest), and their binding energies by up to 7%, though the cases that depend most on the k-mesh weren't among them. In 4 cases VASP, on the same structures, differed by up to 0.02 eV in the barrier (at most 8%) and up to 0.13 eV in the binding energy (29% of that one)."], "members": [{"member": "O in place of one Se of the upper face", "r²SCAN+rVV10": 0.39, "HSE06+rVV10": 0.38, "rev-vdW-DF2": 0.27, "RPBE": -0.22}, {"member": "no defect", "r²SCAN+rVV10": 0.18, "HSE06+rVV10": 0.21, "rev-vdW-DF2": 0.14, "RPBE": -0.12}, {"member": "one Se vacancy in the upper face", "r²SCAN+rVV10": 0.89, "HSE06+rVV10": 1.06, "rev-vdW-DF2": 0.3, "RPBE": -0.25}, {"member": "one W vacancy", "r²SCAN+rVV10": 3.17, "HSE06+rVV10": 3.49, "rev-vdW-DF2": 2.22, "RPBE": 1.73}, {"member": "two Se vacancies, one in each face and as close as they can be", "r²SCAN+rVV10": 0.33, "HSE06+rVV10": 0.36, "rev-vdW-DF2": -0.16, "RPBE": -0.63}, {"member": "two neighbouring Se vacancies in the upper face", "r²SCAN+rVV10": 0.97, "HSE06+rVV10": 1.13, "rev-vdW-DF2": 0.4, "RPBE": -0.15}, {"member": "a vacancy of one W and three of its Se neighbours (cut from the upper face)", "r²SCAN+rVV10": 1.8, "HSE06+rVV10": 1.77, "rev-vdW-DF2": 1.29, "RPBE": 0.87}, {"member": "two neighbouring empty Se columns", "r²SCAN+rVV10": 1.38, "HSE06+rVV10": 1.52, "rev-vdW-DF2": 0.75, "RPBE": 0.15}, {"member": "a vacancy of one W and all its six Se neighbours", "r²SCAN+rVV10": 3.52, "HSE06+rVV10": 3.51, "rev-vdW-DF2": 2.89, "RPBE": 2.63}], "agreement": {"margin": 0.1, "all methods": {"on_each_member's_sign": {"agree": 4, "disagree": 5}, "on_each_pair's_order": {"agree": 27, "disagree": 2, "too_close_to_tell": 7}}, "HSE06+rVV10 against r²SCAN+rVV10": {"on_each_member's_sign": {"agree": 9, "disagree": 0}, "on_each_pair's_order": {"agree": 33, "disagree": 0, "too_close_to_tell": 3}, "mean_difference": 0.0889, "mean_absolute_difference_as_percent_of_the_mean_size": 7.1, "mean_absolute_difference_in_changes_between_members_as_percent_of_their_mean_size": 9.5}, "rev-vdW-DF2 against r²SCAN+rVV10": {"on_each_member's_sign": {"agree": 8, "disagree": 1}, "on_each_pair's_order": {"agree": 32, "disagree": 1, "too_close_to_tell": 3}, "mean_difference": -0.503, "mean_absolute_difference_as_percent_of_the_mean_size": 35.9, "mean_absolute_difference_in_changes_between_members_as_percent_of_their_mean_size": 22.0}, "RPBE against r²SCAN+rVV10": {"on_each_member's_sign": {"agree": 4, "disagree": 5}, "on_each_pair's_order": {"agree": 28, "disagree": 2, "too_close_to_tell": 6}, "mean_difference": -0.958, "mean_absolute_difference_as_percent_of_the_mean_size": 68.3, "mean_absolute_difference_in_changes_between_members_as_percent_of_their_mean_size": 28.2}}}]}